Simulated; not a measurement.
{"formula": "RbTlCaCl4", "space_group": "I4mm", "property": "refractive index and optical absorption", "method": {"name": "r²SCAN with spin–orbit coupling, by independent particles, with the shift that would give HSE06's gap without the coupling, and without excitons, local fields or phonons", "program": "dft", "known_error": "In our tests it missed 15 measured gaps of compounds of Tl, Pb or Bi by 0.4 eV on average, mostly too low, and eight refractive indices were 4% too high."}, "notes": ["Each transition is smeared by 0.1 eV, which limits how well an onset is placed.", "In our tests on five halides of Tl or Pb, HSE06's gap with the coupling was 0.4 to 1.0 eV narrower than the measured one.", "The remaining notes are on the crystal's structure and ground state.", "Without spin–orbit coupling, the gap in r²SCAN+rVV10 of a halide of Tl or Pb is typically about 10% too narrow.", "With spin–orbit coupling a gap in r²SCAN+rVV10 is usually too narrow, so it needn't be nearer the real one than the gap without."], "values": {"refractive_index_at_long_wavelengths": 1.73, "electronic_permittivity": 2.98, "refractive_index_at_589_nm": 1.76, "refractive_index_at_589_nm_by_polarisation": {"across c": 1.75, "along c": 1.79}, "birefringence_at_long_wavelengths": 0.037, "birefringence_at_589_nm": 0.04, "abbe_number": 29, "onset_of_direct_absorption_at_1_per_μm_eV": 5.04, "onset_above_band_gap_eV": 0.01, "onset_of_direct_absorption_at_10_per_μm_eV": 5.14, "direct_absorption_at_589_nm_per_μm": 0, "efficiency_of_an_ideal_solar_cell_0.5_μm_thick_by_direct_absorption_percent": 0.0}, "structure": {"cell": {"a": 5.267, "c": 16.111}, "sites": [["Rb", "2a", 0, 0, 0], ["Tl", "2a", 0, 0, 0.2837], ["Ca", "2a", 0, 0, 0.6399], ["Cl", "2a", 0, 0, 0.47], ["Cl", "2a", 0, 0, 0.8057], ["Cl", "4b", 0, 0.5, 0.1379]], "relaxed_in": "r²SCAN+rVV10", "starting_structure": "a calculated one from the Alexandria database"}, "ground_state": {"method": "r²SCAN+rVV10", "program": "dft", "energy_above_hull_meV_per_atom": 53, "magnetic_order": "none"}, "notes_on_the_results": {"notes": ["Every transition is moved up by 0.61 eV, which without the coupling would make the least direct gap 5.49 eV, as in HSE06. The coupling narrows r²SCAN's least direct gap by 0.45 eV, to 4.43 eV, which the shift makes 5.04 eV. It narrows r²SCAN's band gap by 0.45 eV, and the same change turns the 5.48 eV in HSE06 into 5.03 eV.", "All polarisations reach 1 per μm together, at 5.04 eV.", "Up to 12 eV, the mean ε₂, smoothed by 0.1 eV, has 5 peaks, of which the lowest in energy and the most prominent are 2.7 at 5.6 eV, 3.7 at 7.6 eV, 2.9 at 8.7 eV and 3.3 at 10.4 eV.", "Without the coupling, by the same functional and shift, absorption would reach 1 per μm at 5.49 eV, which is 0.01 eV above its band gap of 5.48 eV; the spread between polarisations would be 0.16 eV; the index at 589 nm would be 1.75; the Abbe number would be 31.7; a film's efficiency would be 0.0%."]}, "run_times": {"this_property": ["r²SCAN single point, 2 runs (7 atoms): 7 s (36 k-points) and 12 s (200 k-points) on 4 vCPUs (Intel Xeon).", "r²SCAN single point with band energies, 3 runs (7 atoms, 36 k-points): from 9 s (bands at 11 k-points) to 22 s (bands at 51 k-points) on 4 vCPUs (Intel Xeon), summing to 44 s.", "HSE06 single point with band energies (7 atoms, 32 k-points, bands at 3 k-points): 10 s on 16 vCPUs (Intel Xeon).", "r²SCAN+SOC single point with band energies (7 atoms, 36 k-points, with a search for the band edges over many further k-points): 10 s on 16 vCPUs (Intel Xeon).", "r²SCAN+SOC single point with independent-particle optics (7 atoms, 75 k-points, 9,375-point k-mesh for the optics, 150 bands): 4.4 min on 16 vCPUs (AMD EPYC).", "r²SCAN single point with independent-particle optics (7 atoms, 75 k-points, 9,375-point k-mesh for the optics, 75 bands): 54 s on 16 vCPUs (AMD EPYC).", "r²SCAN single point with independent-particle optics (7 atoms, 72 k-points, 75 bands, k·p interpolation between the k-points): 50 s on 4 vCPUs (Intel Xeon).", "Together these used 98 vCPU-minutes."]}}